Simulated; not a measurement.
{"step": "CH3NC(CH3)NC* + O* → CH2NC(CH3)NC* + OH*", "face": "Ir(111)", "about": "Part of a network of reactions for the thermal atomic layer deposition of Ir on itself. The slab was cut from the crystal at rev-vdW-DF2's lattice (a = 3.859 Å), and is 11.1 Å thick, with its lowest 67% of atoms held. In rev-vdW-DF2's tests of this slab with Cl, CO and an adatom, a finer k-mesh than the energies' moved an energy of adsorption by up to 0.02 eV (1.0%), a wider cell (where the site was the same) by 0.05 eV (2.3%), and more held layers by 0.06 eV (2.9%), where the percentages are of those energies' mean size.", "method": "Plane-wave PAW DFT in our DFT code. rev-vdW-DF2 made the structures and vibrations, from starts that learned potentials proposed, and r²SCAN+rVV10, optB88-vdW and RPBE are single points on those structures. optB88-vdW is close kin to rev-vdW-DF2, so their agreement shows little, and RPBE has no dispersion, so it binds large fragments too weakly. A star marks what is adsorbed. Each fragment is alone in its cell on a clean face, where a film that grows is crowded and rough. Energies are electronic, with no zero-point energy unless they say so. The slab is Ir96, with its lowest 64 atoms held, in a cell of 1.03 nm² by 30 Å, with a dipole correction. Its k-mesh is 2×2 shifted for structures and 3×3 shifted for energies, which are extrapolated from a Gaussian smearing of 0.2 eV. Each energy had a search for lower electronic states. rev-vdW-DF2's also tested for a magnet, and the other methods have spin only where it found one. Wavenumbers are with the slab held still, so by the reduced mass the stretch of a bond to one of its atoms is too low, by up to about half where that atom is much the lighter. Reactants and products are each at their lowest found, and apart, from runs that aren't among those timed here. Atoms count as bonded within 1.22 times the sum of their covalent radii plus 0.1 Å, and hollows of different stacking aren't told apart.", "search": "The learned potential PET-MAD began 18 scans and 40 guesses with the bonds half made, and refined the lowest, which it also tried at 24 other places. Another learned potential climbed from 32 copies of the lowest tops. DFT tried 2 of the lowest paths, and a lower one may exist. Moves between sites and conformers are taken to be faster than the step. One calculator jumped between all these structures, which is the likely cause of any warning on its trajectory's energy.", "known_errors": ["Against 15 barriers of small molecules on Ru, Rh, Ir and NiAl, derived from measurements (three are those of functionals that match molecular beams, one of them RPBE), the mean absolute error was 0.41 eV (46% of the mean size) in rev-vdW-DF2, 0.50 (55%) in r²SCAN+rVV10, 0.35 (39%) in optB88-vdW and 0.16 (18%) in RPBE. On average rev-vdW-DF2 put the 7 from the gas 0.56 eV (77%) too low, the 5 splittings on the surface 0.29 eV (31%) too low and the 3 recombinations 0.28 eV (22%) too high. In rev-vdW-DF2, 29 differences between them of over 0.2 eV (0.87 on average) were 58% off, and 86% had the right sign. So rev-vdW-DF2 missed our pass mark (0.2 eV and 25%, with differences under 50% off and 85% right in sign). RPBE met it. Trends between faces are barely tested. No measured case had a halogen, a precursor or a large ligand, or was on Mo or a silicide.", "A random 162 steps were searched again on PET-MAD alone, about three times as hard and from another seed. In rev-vdW-DF2 its top was over 0.1 eV lower (about 14% of a typical barrier) in 24, and that much higher in 11. Only 10 of the lower ones were converged saddles that lead to the products, and those were at most 0.5 eV lower.", "As a test of the program alone, VASP made r²SCAN+rVV10 single points on the same structures for 1099 steps of smaller fragments without spin. Its barriers differed from our DFT code's by a mean 0.004 eV (0.6% of their mean size), and by at most 0.03."], "outcome": "The top is a saddle that was converged on DFT's forces, with a negative curvature along its mode. DFT relaxations from its two sides gave the structures before and after it. Those could stop at 0.05 eV/Å, so either may be a shelf and no true minimum.", "top_above_the_reactants_eV": {"rev-vdW-DF2": 1.18, "r²SCAN+rVV10": 1.21, "optB88-vdW": 1.28, "RPBE": 1.37, "range": "0.19 eV, 15% of their mean size (0.10 eV without RPBE)"}, "reaction_energy_eV": {"rev-vdW-DF2": -0.14, "r²SCAN+rVV10": -0.19, "optB88-vdW": -0.07, "RPBE": -0.02, "range": "0.17 eV, 162% of their mean size (0.12 eV without RPBE)", "signs": "too near zero to tell"}, "rates": {"about": "By transition-state theory, at kT/h over the highest in free energy of the top and the two sides, with no tunnelling, diffusion or count of equivalent paths. Where two fragments meet, a constant is per site, and is to be multiplied by both coverages. The adsorbate's atoms vibrate harmonically on a rigid slab, with imaginary modes and those under 50 cm⁻¹ raised to that, which understates the entropy of what is loosely bound.", "°C": [200, 300, 400], "forward": {"rev-vdW-DF2_zero_point_change_to_the_top_eV": -0.16, "rev-vdW-DF2_prefactor_over_the_top_at_300_°C_per_s": "2.5e+12", "log10_rate_constant_per_s": {"rev-vdW-DF2": [1.4, 3.4, 4.8], "r²SCAN+rVV10": [1.1, 3.1, 4.5], "optB88-vdW": [0.4, 2.5, 4.0], "RPBE": [-0.6, 1.7, 3.3], "range": [2.0, 1.7, 1.5], "range_without_RPBE": [1.0, 0.9, 0.8]}}, "backward": {"rev-vdW-DF2_zero_point_change_to_the_top_eV": -0.14, "rev-vdW-DF2_prefactor_over_the_top_at_300_°C_per_s": "3.4e+12", "log10_rate_constant_per_s": {"rev-vdW-DF2": [-0.1, 2.1, 3.7], "r²SCAN+rVV10": [-1.0, 1.4, 3.1], "optB88-vdW": [-0.4, 1.9, 3.5], "RPBE": [-0.8, 1.5, 3.2], "range": [0.9, 0.7, 0.6], "range_without_RPBE": [0.9, 0.7, 0.6]}}}, "in_rev-vdW-DF2": {"apart": {"CH3NC(CH3)NC*": "C to 3 Ir; N to 1 Ir", "O*": "O to 3 Ir", "CH2NC(CH3)NC*": "C to 3 Ir; N to 1 Ir; C to 1 Ir", "OH*": "O to 2 Ir"}, "along_the_path": {"before": {"eV_against_the_top_on_the_structures_mesh": -1.12, "parting_C9–H12_Å": 1.1, "forming_H12–O13_Å": 2.62, "bonded": "C to 3 Ir; N to 1 Ir; O to 3 Ir"}, "top": {"eV_against_the_top_on_the_structures_mesh": 0.0, "parting_C9–H12_Å": 1.33, "forming_H12–O13_Å": 1.39, "bonded": "C to 3 Ir; N to 1 Ir; C to 1 Ir; O to 2 Ir"}, "after": {"eV_against_the_top_on_the_structures_mesh": -1.05, "parting_C9–H12_Å": 2.18, "forming_H12–O13_Å": 0.98, "bonded": "C to 3 Ir; N to 1 Ir; C to 1 Ir; O to 2 Ir"}}, "at_the_top": {"bonds_to_the_slab_Å": {"C1–Ir(s)": [1.99, 2.05, 2.13], "N8–Ir(s)": [2.04], "C9–Ir(s)": [2.43], "O13–Ir(s)": [2.03, 2.06]}, "own_bonds_Å": {"C1–N2": 1.32, "N2–C3": 1.33, "C3–C4": 1.5, "C3–N8": 1.35, "N8–C9": 1.43, "C9–H12": 1.33}, "bader_charge_e": -1.07, "bader_charges_e": {"C1": 0.19, "N2": -1.12, "C3": 1.01, "C4": 0.03, "N8": -1.04, "C9": 0.12, "O13": -0.83}, "work_function_eV": {"clean": 5.75, "with_it": 4.77}, "d_band_centre_of_the_bonded_atoms_when_clean_eV": -2.13, "largest_move_of_a_slab_atom_Å": 0.22, "wavenumbers_cm-1": "1331i 70 139 160 172 227 273 290 314 326 366 404 439 481 496 576 597 622 691 842 976 1015 1023 1090 1130 1247 1299 1311 1353 1368 1418 1428 1447 1458 2907 2945 2952 3007 3066", "structure_Å": "C1 0.00 0.00 1.34; N2 -0.14 0.10 2.65; C3 -0.44 1.33 3.07; C4 -0.80 1.57 4.50; H5 -1.88 1.76 4.60; H6 -0.26 2.44 4.91; H7 -0.54 0.68 5.08; N8 -0.43 2.31 2.15; C9 -1.01 3.61 2.36; H10 -0.28 4.42 2.26; H11 -1.49 3.72 3.35; H12 -2.23 3.54 1.84; O13 -3.46 2.95 1.60; Ir(s) -1.45 -0.65 0.05; Ir(s) 1.38 -0.66 0.08; Ir(s) -0.04 1.81 0.21; Ir(s) -1.35 4.17 0.03; Ir(s) -2.87 1.75 0.04; Ir(s) -4.16 4.11 0.08"}}, "run_times": ["a search for a fragment's poses with the learned potential PET-MAD (108 atoms): 635 s on 16 vCPUs (AMD EPYC).", "a search for a step's saddles with the learned potential PET-MAD (109 atoms): 2,089 s on 16 vCPUs (AMD EPYC).", "rev-vdW-DF2 search for a saddle and its ends in our DFT code, with the learned potential PET-MAD choosing the steps (109 atoms): 1,488 s on 16 vCPUs (AMD EPYC).", "rev-vdW-DF2 relaxation of a slab in our DFT code (96 atoms): 58 s on 16 vCPUs (AMD EPYC).", "rev-vdW-DF2 single point on a slab in our DFT code, with a search for lower electronic states, 3 runs (96 to 109 atoms): 37 to 851 s each on 16 vCPUs (AMD EPYC).", "r²SCAN+rVV10 single point on a slab in our DFT code, with a search for lower electronic states, 2 runs (96 to 109 atoms): 276 to 489 s each on 16 vCPUs (AMD EPYC).", "optB88-vdW single point on a slab in our DFT code, with a search for lower electronic states, 2 runs (96 to 109 atoms): 70 to 114 s each on 16 vCPUs (AMD EPYC).", "RPBE single point on a slab in our DFT code, with a search for lower electronic states, 2 runs (96 to 109 atoms): 52 to 87 s each on 16 vCPUs (AMD EPYC).", "searches for saddles and their ends with a learned potential, and not DFT (109 atoms): 11 s on one shared H100.", "rev-vdW-DF2 force constants of an adsorbate by finite differences in our DFT code, 3 runs (109 atoms): 841 to 1,023 s each on 16 vCPUs (AMD EPYC)."]}